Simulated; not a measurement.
{"formula": "Ca3V2O8", "space_group": "C2/m", "property": "Bader charges", "method": {"name": "r²SCAN, with Bader's analysis of the density", "program": "our DFT code", "known_error": "In our tests on over 100 crystals, our DFT code's and VASP's mean charges of an element differed by 0.01 e in the median, and by about 0.3 e at most, in perchlorates, where our DFT code's match a calculation with all the electrons."}, "notes": ["Sites are numbered by element in the order of the structure's list, and are given only where an element's atoms differ by 0.05 e or more.", "A Bader charge is not an oxidation state: in a salt it's usually smaller, and in an alloy it also counts how the atoms share the space.", "Our own script averages the atoms' charges, and gives any maximum of the density on a bond between two like atoms of a non-metal or metalloid to those atoms.", "The remaining notes are on the crystal's structure and ground state.", "In our tests on thirteen oxides of pentavalent V, the gap in r²SCAN was from 13% narrower than the measured one to 30% wider, and more often wider."], "values": {"mean_charges_e": {"Ca": 1.64, "V": 2.25, "O": -1.18}, "charges_of_unlike_sites_e": {"O1": -1.21, "O2": -1.13, "O3": -1.19}, "mean_basin_volumes_Å3": {"Ca": 12.1, "V": 7.2, "O": 14.7}}, "structure": {"cell": {"a": 9.819, "b": 5.498, "c": 6.838, "beta": 114.37}, "sites": [["Ca", "2a", 0, 0, 0], ["Ca", "4i", 0.1763, 0, 0.5851], ["V", "4i", 0.3943, 0, 0.2079], ["O", "4i", 0.2577, 0, 0.3055], ["O", "4i", 0.3177, 0, 0.9387], ["O", "8j", -0.0013, 0.2407, 0.2947]], "relaxed_in": "r²SCAN", "starting_structure": "a calculated one from the Materials Project"}, "ground_state": {"method": "r²SCAN", "program": "our DFT code", "energy_above_hull_meV_per_atom": 0, "magnetic_order": "none"}, "run_times": {"this_property": ["Our DFT code, r²SCAN single point with Bader charges (13 atoms, 245 k-points): 10 s on 4 vCPUs (AMD EPYC)."]}}